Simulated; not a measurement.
{"formula": "Tb3Fe5O12", "space_group": "Ia-3d", "property": "the elastic constants, and the bulk, shear and Young's moduli, in HSE06", "method": {"name": "small strains in HSE06, starting from the crystal as relaxed in HSE06", "program": "dft", "run_in": "HSE06", "as_run": ["The DFT code strained the relaxed crystal in HSE06. Its stresses aren't corrected for its coarse k-mesh, since r²SCAN may not hold this insulator's state."], "in_general": "The crystal is relaxed in HSE06, with D3 dispersion if its ground state is in HSE06+D3 or has layers, chains or molecules, and strained slightly along each independent direction, in its magnetic order. Each cell's atoms are relaxed on a coarse k-mesh, and r²SCAN's change of stress on a fine one corrects for that, except in magnetic, correlated or nearly gapless insulators. The moduli are Hill's means at 0 K. The DFT code relaxes the crystal and each strained cell's atoms, and gives the stresses. Our own scripts combine them and fit the constants.", "caveats": ["Our PAW files hold the 4f electrons of Tb in the core, as those of a trivalent ion, so its 4f moments and levels are left out unless a method treats that shell by name."]}, "notes": ["The DFT code strained the relaxed crystal in HSE06. Its stresses aren't corrected for its coarse k-mesh, since r²SCAN may not hold this insulator's state."], "structure": {"cell": {"a": 12.396}, "sites": [["Tb", "24c", 0.125, 0, 0.25], ["Fe", "16a", 0, 0, 0], ["Fe", "24d", 0.375, 0, 0.25], ["O", "96h", 0.0272, 0.056, 0.6506]], "relaxed_in": "HSE06", "starting_structure": "a measured one from the Crystallography Open Database"}, "values": {"bulk_modulus_in_HSE06_in_GPa": 167, "shear_modulus_in_HSE06_in_GPa": 80, "Young's_modulus_in_HSE06_in_GPa": 206}, "notes_on_the_results": {"notes": ["Elastic constants in GPa (atoms relaxed under strains of about 1%): C₁₁ = 275, C₁₂ = 113, C₄₄ = 78.8.", "A polycrystal, by Hill's mean: bulk modulus 167 GPa, shear modulus 79.6 GPa, Young's modulus 206 GPa, Poisson's ratio 0.29."]}, "run_times": {"this_calculation": ["HSE06 relaxation in a fixed cell for the elastic constants, 3 runs (80 atoms, 2 k-points, spin-polarised): from 21 min (6 steps) to 60 min (8 steps) on 32 vCPUs (Intel Xeon), summing to 1.7 h."]}}